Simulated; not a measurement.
{"formula": "Ag6TiF12", "space_group": "R-3", "property": "magnetic ground state among collinear orders", "method": {"name": "r²SCAN", "program": "dft", "known_error": "On oxides and halides that come out as metals without a U in our tests, it told rightly whether a magnet has a net moment or is an antiferromagnet in 25 of 44, and gave moments to 32 of 38 that have no magnetic order. Its competing phases and elements may have used one too. Put on one zero, their energies agreed within 0.13 meV per atom in nine of ten, but about one magnetic run in fifty ended in another state."}, "notes": ["The moments are spins alone, and a site's is that within a sphere whose radius is about 0.4 of its atom's shortest bond.", "A label such as F1 counts that element's sites, in the structure's order.", "Without a U, r²SCAN can turn an insulating oxide or halide with moments into a metal.", "r²SCAN can give a metal moments that are too large, or that the real one lacks, and can choose the wrong order."], "caution": "Some of these results are doubtful; see the notes after them.", "structure": {"cell": {"a": 10.072, "c": 9.614}, "sites": [["Ag", "18f", 0.0414, 0.2464, 0.65], ["Ti", "3a", 0, 0, 0], ["F", "18f", 0.021, 0.234, 0.3993], ["F", "18f", 0.0558, 0.1742, 0.8899]], "relaxed_in": "r²SCAN", "starting_structure": "a calculated one from the Alexandria database"}, "values": {"magnetic_order": "ferromagnetic", "kind_of_order_is_decided_in_this_method": true, "net_moment_μB_per_formula_unit": 2.0, "magnetisation_T": 0.083, "site_moments_μB": {"Ag": 0.22, "F1": 0.09}, "spin_polarisation_at_fermi_level_percent": -100, "whole_band_gap_of_the_insulating_spin_eV": 2.37, "list_of_orders": [{"order": "parallel spins", "energy_meV_per_magnetic_atom": 0}, {"order": "spins opposed in 2/3 of the Ag–Ag pairs at 3.69 Å and half at 3.77 Å", "energy_meV_per_magnetic_atom": 4.5}, {"order": "spins opposed in 2/3 of the Ag–Ag pairs at 3.69 Å and 1/3 at 3.77 Å", "energy_meV_per_magnetic_atom": 7.0}, {"order": "no moments", "energy_meV_per_magnetic_atom": 22}]}, "ground_state": {"method": "r²SCAN", "program": "dft", "energy_above_hull_meV_per_atom": 7}, "notes_on_the_results": {"notes": ["By their coarse meshes of k-points, the list's energies can be several meV off.", "The polarisation is averaged over about 0.1 eV, and is negative since it favours the minority spin.", "This is the lowest state found from nine collinear starts. The list's distances and energies, per Ag, are from rougher runs with fewer k-points, on the structure relaxed from parallel spins. With the full k-points, and relaxed only where that promised a gain, the best other state lies 4.5 meV per Ag higher.", "The ground state's Fermi level lies about 0.3 eV below a gap of about 1.8 eV, with 2 holes between them for every 19 atoms. It is a half-metal, with its gap in the majority spin."]}}